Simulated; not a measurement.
{"formula": "Ba3CaRe2N6", "space_group": "P-3m1", "property": "band gap", "method": {"name": "HSE06, without phonons or spin–orbit coupling, but for the values that name the coupling", "program": "dft", "known_error": "In our tests on 150 semiconductors to which it gave 1 to 4 eV, HSE06 missed the measured gap by 0.3 eV on average, and was up to about 1 eV too narrow in ionic ones."}, "notes": ["The change that spin–orbit coupling makes to the gap is from HSE06 made self-consistent with it."], "values": {"band_gap_eV": 2.46, "gap_type": "direct", "valence_top_at": "A", "conduction_bottom_at": "A", "least_direct_gap_eV": 2.46, "band_gap_with_spin_orbit_eV": 2.41, "least_direct_gap_with_spin_orbit_eV": 2.41}, "structure": {"cell": {"a": 6.293, "c": 7.239}, "sites": [["Ba", "1a", 0, 0, 0], ["Ba", "2d", "1/3", "2/3", 0.292], ["Ca", "1b", 0, 0, 0.5], ["Re", "2d", "1/3", "2/3", 0.7604], ["N", "6i", 0.1725, 0.8275, 0.7163]], "relaxed_in": "r²SCAN", "starting_structure": "a calculated one from the Alexandria database"}, "ground_state": {"method": "r²SCAN", "program": "dft", "energy_above_hull_meV_per_atom": 0, "band_gap_eV": 1.8, "band_gap_with_spin_orbit_eV": 1.75, "magnetic_order": "none"}, "run_times": {"this_property": ["HSE06 single point with band energies (12 atoms, 4×4×4 k-mesh, bands at 2 k-points): 37 s on 16 vCPUs (Intel Xeon).", "HSE06 single point (12 atoms, 18 k-points): 8 s on 16 vCPUs (Intel Xeon).", "HSE06+SOC single point (12 atoms, 18 k-points): 73 s on 16 vCPUs (Intel Xeon).", "Together these used 31 vCPU-minutes."]}}